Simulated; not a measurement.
{"step": "SiH3F* → SiH2F* + H*", "face": "Mo₃Si(110)", "about": "Part of a network of reactions for the thermal atomic layer deposition of Mo3Si on itself. The slab was cut from the crystal at rev-vdW-DF2's lattice (a = 4.891 Å), and is 6.7 Å thick, with its lowest 44% of atoms held and Si outermost. In rev-vdW-DF2 it had the lowest surface energy of 15 endings of 5 low-index faces that aren't polar, each in its smallest cell, at chemical potentials midway between those of the film's equilibria with its two neighbouring solids. In rev-vdW-DF2's tests of this slab with Cl, CO and an adatom, a finer k-mesh than the energies' moved an energy of adsorption by up to 0.008 eV (0.5%), a wider cell (where the site was the same) by 0.005 eV (0.3%), and more held layers by 0.05 eV (3.1%), where the percentages are of those energies' mean size.", "method": "Plane-wave PAW DFT in our DFT code. rev-vdW-DF2 made the structures and vibrations, from starts that learned potentials proposed, and r²SCAN+rVV10, optB88-vdW and RPBE are single points on those structures. optB88-vdW is close kin to rev-vdW-DF2, so their agreement shows little, and RPBE has no dispersion, so it binds large fragments too weakly. A star marks what is adsorbed. Each fragment is alone in its cell on a clean face, where a film that grows is crowded and rough. Energies are electronic, with no zero-point energy unless they say so. The slab is Mo48Si24, with its lowest 32 atoms held, in a cell of 1.35 nm² by 22.5 Å, with a dipole correction. Its k-mesh is 2×2 shifted for structures and 3×3 shifted for energies, which are extrapolated from a Gaussian smearing of 0.2 eV. Each energy had a search for lower electronic states. rev-vdW-DF2's also tested for a magnet, and the other methods have spin only where it found one. Wavenumbers are with the slab held still, so by the reduced mass the stretch of a bond to one of its atoms is too low, by up to about half where that atom is much the lighter. Reactants and products are each at their lowest found, and apart, from runs that aren't among those timed here. For a metal complex that any cycle doses, a whole silane, H2, O2, O3 and N2O, that is only among the forms in which it lands from the gas. Free molecules and solids were relaxed in rev-vdW-DF2 too, in cells and meshes of their own, and each method has one cutoff for them and the slab. Atoms count as bonded within 1.22 times the sum of their covalent radii plus 0.1 Å, and hollows of different stacking aren't told apart.", "search": "The learned potential PET-MAD began 18 scans and 40 guesses with the bonds half made, and refined the lowest, which it also tried at 24 other places. Another learned potential climbed from 32 copies of the lowest tops. DFT tried 3 of the lowest paths, and a lower one may exist. Moves between sites and conformers are taken to be faster than the step. One calculator jumped between all these structures, which is the likely cause of any warning on its trajectory's energy.", "known_errors": ["Against 15 barriers of small molecules on Ru, Rh, Ir and NiAl, derived from measurements (three are those of functionals that match molecular beams, one of them RPBE), the mean absolute error was 0.41 eV (46% of the mean size) in rev-vdW-DF2, 0.50 (55%) in r²SCAN+rVV10, 0.35 (39%) in optB88-vdW and 0.16 (18%) in RPBE. On average rev-vdW-DF2 put the 7 from the gas 0.56 eV (77%) too low, the 5 splittings on the surface 0.29 eV (31%) too low and the 3 recombinations 0.28 eV (22%) too high. In rev-vdW-DF2, 29 differences between them of over 0.2 eV (0.87 on average) were 58% off, and 86% had the right sign. So rev-vdW-DF2 missed our pass mark (0.2 eV and 25%, with differences under 50% off and 85% right in sign). RPBE met it. Trends between faces are barely tested. No measured case had a halogen, a precursor or a large ligand, or was on Mo or a silicide.", "A random 162 steps were searched again on PET-MAD alone, about three times as hard and from another seed. In rev-vdW-DF2 its top was over 0.1 eV lower (about 14% of a typical barrier) in 24, and that much higher in 11. Only 10 of the lower ones were converged saddles that lead to the products, and those were at most 0.5 eV lower.", "As a test of the program alone, VASP made r²SCAN+rVV10 single points on the same structures for 1099 steps of smaller fragments without spin. Its barriers differed from our DFT code's by a mean 0.004 eV (0.6% of their mean size), and by at most 0.03."], "outcome": "In DFT a rough band between a minimum of the reactants and one of the products showed no saddle above both, so the top is the highest minimum on it.", "top_above_the_reactants_eV": {"rev-vdW-DF2": 0.21, "r²SCAN+rVV10": 0.25, "optB88-vdW": 0.21, "RPBE": 0.21, "range": "0.04 eV, 18% of their mean size (0.04 eV without RPBE)"}, "top_above_the_free_molecule_eV": {"rev-vdW-DF2": -1.35, "r²SCAN+rVV10": -1.47, "optB88-vdW": -1.22, "RPBE": -0.78, "range": "0.69 eV, 57% of their mean size (0.25 eV without RPBE)", "signs": "agree"}, "reaction_energy_eV": {"rev-vdW-DF2": 0.34, "r²SCAN+rVV10": 0.41, "optB88-vdW": 0.35, "RPBE": 0.38, "range": "0.07 eV, 19% of their mean size (0.07 eV without RPBE)", "signs": "agree"}, "rates": {"about": "By transition-state theory, at kT/h over the highest in free energy of the top and the two sides, with no tunnelling, diffusion or count of equivalent paths. Where two fragments meet, a constant is per site, and is to be multiplied by both coverages. The adsorbate's atoms vibrate harmonically on a rigid slab, with imaginary modes and those under 50 cm⁻¹ raised to that, which understates the entropy of what is loosely bound.", "°C": [200, 300, 400], "forward": {"rev-vdW-DF2_zero_point_change_to_the_top_eV": -0.05, "rev-vdW-DF2_prefactor_over_the_top_at_300_°C_per_s": "1.9e+13", "log10_rate_constant_per_s": {"rev-vdW-DF2": [9.8, 10.5, 10.9], "r²SCAN+rVV10": [9.1, 9.8, 10.4], "optB88-vdW": [9.6, 10.3, 10.8], "RPBE": [9.4, 10.1, 10.6], "range": [0.7, 0.7, 0.5], "range_without_RPBE": [0.7, 0.7, 0.5]}}, "backward": "In every method its free energy only falls, so it's at the theory's ceiling of kT/h, about 1e13 per s.", "from_the_gas": {"about": "Of an ideal gas that is trapped at every collision, and then either leaves or takes this step, on 15 sites a nm².", "collisions_per_site_and_s_at_10_Pa": [11000.0, 10000.0, 9600.0], "log10_chance_per_collision": {"rev-vdW-DF2": [0.0, 0.0, 0.0], "r²SCAN+rVV10": [0.0, 0.0, 0.0], "optB88-vdW": [0.0, 0.0, 0.0], "RPBE": [0.0, 0.0, -0.1], "range": [0.0, 0.0, 0.1], "range_without_RPBE": [0.0, 0.0, 0.0]}}}, "in_rev-vdW-DF2": {"apart": {"SiH3F*": "Si to 2 Mo and 2 Si; H to 1 Mo (×2)", "SiH2F*": "Si to 2 Mo and 2 Si; H to 1 Mo", "H*": "H to 3 Mo"}, "along_the_path": {"before": {"eV_against_the_top_on_the_structures_mesh": -0.21, "parting_Si2–H3_Å": 1.7, "bonded": "Si to 2 Mo and 2 Si; H to 1 Mo (×2)"}, "top": {"eV_against_the_top_on_the_structures_mesh": 0.0, "parting_Si2–H3_Å": 2.52, "bonded": "Si to 2 Mo and 2 Si; H to 1 Mo and 1 Si; H to 1 Mo"}, "after": {"eV_against_the_top_on_the_structures_mesh": 0.0, "parting_Si2–H3_Å": 2.52, "bonded": "Si to 2 Mo and 2 Si; H to 1 Mo and 1 Si; H to 1 Mo"}}, "at_the_top": {"bonds_to_the_slab_Å": {"Si2–Mo(s)": [2.52, 2.74], "Si2–Si(s)": [2.73, 2.79], "H3–Si(s)": [1.79], "H3–Mo(s)": [1.84], "H4–Mo(s)": [1.84]}, "own_bonds_Å": {"F1–Si2": 1.64, "Si2–H4": 1.69, "Si2–H5": 1.5}, "bader_charge_e": -0.68, "bader_charges_e": {"F1": -0.87, "Si2": 1.8, "H3": -0.42, "H4": -0.56, "H5": -0.64}, "work_function_eV": {"clean": 4.7, "with_it": 4.96}, "d_band_centre_of_the_bonded_atoms_when_clean_eV": -0.28, "largest_move_of_a_slab_atom_Å": 0.18, "wavenumbers_cm-1": "92 107 177 227 305 427 561 633 701 769 822 1244 1418 1493 2111", "structure_Å": "F1 0.00 0.00 2.73; Si2 -1.21 -0.38 1.70; H3 -2.15 1.86 1.06; H4 -0.72 -1.97 1.41; H5 -2.31 -0.69 2.67; Mo(s) -0.72 -2.03 -0.43; Mo(s) -1.52 0.95 -0.41; Si(s) -3.14 -1.19 -0.05; Si(s) 0.90 0.12 -0.05; Si(s) -3.15 2.91 0.01"}}, "notes": ["Another path has a saddle in rev-vdW-DF2, at +0.36 eV from this top.", "In rev-vdW-DF2, r²SCAN+rVV10, optB88-vdW, RPBE the top lies below the reactants or the products, so the barrier is only the rise to the higher of those."], "run_times": ["a search for a fragment's poses with the learned potential PET-MAD (77 atoms): 460 s on 16 vCPUs (AMD EPYC).", "a search for a step's saddles with the learned potential PET-MAD (77 atoms): 692 s on 16 vCPUs (AMD EPYC).", "rev-vdW-DF2 search for a saddle and its ends in our DFT code, with the learned potential PET-MAD choosing the steps, 2 runs (77 atoms): 460 to 867 s each on 16 vCPUs (AMD EPYC).", "rev-vdW-DF2 relaxation of a slab in our DFT code (72 atoms): 31 s on 16 vCPUs (AMD EPYC).", "rev-vdW-DF2 single point on a slab in our DFT code, with a search for lower electronic states, 3 runs (72 to 77 atoms): 19 to 453 s each on 16 vCPUs (AMD EPYC).", "r²SCAN+rVV10 single point on a slab in our DFT code, with a search for lower electronic states, 2 runs (72 to 77 atoms): 95 to 180 s each on 16 vCPUs (AMD EPYC).", "optB88-vdW single point on a slab in our DFT code, with a search for lower electronic states, 2 runs (72 to 77 atoms): 30 to 57 s each on 16 vCPUs (AMD EPYC).", "RPBE single point on a slab in our DFT code, with a search for lower electronic states, 2 runs (72 to 77 atoms): 39 to 54 s each on 16 vCPUs (AMD EPYC).", "searches for saddles and their ends with a learned potential, and not DFT (77 atoms): 19 s on one shared H100.", "rev-vdW-DF2 force constants of an adsorbate by finite differences in our DFT code (77 atoms): 525 s on 16 vCPUs (AMD EPYC)."]}